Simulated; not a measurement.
{"formula": "Hf2NbFe5B2", "space_group": "P4/mbm", "property": "electric field gradients and quadrupole couplings", "method": {"name": "r²SCAN", "program": "dft", "known_error": "In our tests on 74 crystals, none a known magnet or with a U, 83 quadrupole couplings lay typically 10% from the measured ones, but small ones can be far off, and in four salts with nearly degenerate d orbitals Fe's Mössbauer splittings were mostly 1.6 to 3 times too large."}, "notes": ["The gradients are for atoms at rest. Vzz is the tensor's principal value of largest size. A coupling is the size of eQVzz/h, for the isotope's tabulated quadrupole moment Q (Stone, IAEA, INDC(NDS)-0833, 2021). A site's number counts its element's sites in the structure's order.", "Spin–orbit coupling is left out, which can move the gradients at and beside Hf. In our tests it moved some heavy elements' by next to nothing, and Bi's in Bi₂Se₃ by over half.", "The gradients are those of the magnetic state, whose order, uneven filling of the orbitals or slight distortion can give a site a gradient or an asymmetry that the structure's symmetry forbids. Where it makes a site's atoms differ, the largest is given. An NQR line leaves out the hyperfine field of that order, which would split it.", "The remaining notes are on the crystal's structure and ground state.", "r²SCAN puts the magnetic metals Cr, Fe and Co too low in energy beside many of their compounds, so one that has been made can seem unstable, most of all where that element is among its competing phases.", "r²SCAN can give a metal moments that are too large, or that the real one lacks, and can choose the wrong order."], "caution": "Some of these results are doubtful; see the notes after them.", "values": {"sites": {"Hf": {"Vzz_1e21_V_per_m2": 7.03, "asymmetry": 0.54, "isotope": "177Hf", "quadrupole_coupling_size_MHz": 573, "highest_NQR_line_MHz": 119}, "Nb": {"Vzz_1e21_V_per_m2": -1.27, "asymmetry": 0.0, "isotope": "93Nb", "quadrupole_coupling_size_MHz": 9.82, "highest_NQR_line_MHz": 1.64}, "Fe1": {"Vzz_1e21_V_per_m2": -1.38, "asymmetry": 0.15}, "Fe2": {"Vzz_1e21_V_per_m2": 3.42, "asymmetry": 0.69}, "B": {"Vzz_1e21_V_per_m2": -0.13, "asymmetry": 0.78, "Vzz_axis": "along c", "isotope": "11B", "quadrupole_coupling_size_MHz": 0.127, "highest_NQR_line_MHz": 0.07}}}, "structure": {"cell": {"a": 8.856, "c": 3.004}, "sites": [["Hf", "4g", 0.178, 0.678, 0], ["Nb", "2a", 0, 0, 0], ["Fe", "2c", 0, 0.5, 0.5], ["Fe", "8j", 0.0645, 0.224, 0.5], ["B", "4g", 0.3826, 0.8826, 0]], "relaxed_in": "r²SCAN", "starting_structure": "a calculated one from the Alexandria database"}, "ground_state": {"method": "r²SCAN", "program": "dft", "energy_above_hull_meV_per_atom": 194, "magnetic_order": "ferromagnetic", "kind_of_order_is_decided_in_this_method": false}, "notes_on_the_results": {"notes": ["By Löwdin's projections, B's p orbital along the axis of Vzz holds 0.92 electrons, and the two across it 0.95 each on average. These counts move charge from anions to cations, so they compare only between sites with like neighbours, and to about 0.03 electron. In our tests an imbalance of under 0.2 electron followed the gradient poorly.", "At Hf, Nb, Fe1 and Fe2, a coarser mesh of k-points may change the gradient by up to a quarter, or by 0.04 × 10²¹ V/m² where it is small.", "The remaining notes are on the crystal's structure and ground state.", "The magnetic order is undecided, since the lowest states are too close to rank with confidence."]}, "run_times": {"this_property": ["r²SCAN single point with electric field gradients, 2 runs (20 atoms, spin-polarised): 2.0 min (352 k-points) and 2.7 min (750 k-points) on 16 vCPUs (Intel Xeon).", "r²SCAN single point (20 atoms, 352 k-points, spin-polarised): 2.3 min on 16 vCPUs (Intel Xeon).", "Together these used 1.9 vCPU-hours."]}}